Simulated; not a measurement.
{"formula": "Na3Cd2TcO6", "space_group": "C2/m", "property": "magnetic ground state among collinear orders", "method": {"name": "r²SCAN", "program": "dft", "known_error": "On insulators without a U in our tests, it told rightly whether a magnet has a net moment or is an antiferromagnet in 124 of 135, missed measured ordered moments by 0.4 μB on average, and gave an order to 9 of 22 that really have none. Its competing phases and elements may have used any of our builds. Put on one zero, their energies agreed within 0.13 meV per atom in nine of ten, but about one magnetic run in fifty ended in another state."}, "notes": ["The moments are spins alone, and a site's is that within a sphere whose radius is about 0.4 of its atom's shortest bond. That holds only a third to three quarters of a 4d or 5d ion's spin.", "A label such as O2 counts that element's sites, in the structure's order."], "caution": "Some of these results are doubtful; see the notes after them.", "values": {"magnetic_order": "antiferromagnetic", "kind_of_order_is_decided_in_this_method": true, "net_moment_μB_per_formula_unit": 0.0, "site_moments_μB": {"Tc": [1.13, -1.13], "O2": [0.04, -0.04, 0.0]}, "list_of_orders": [{"order": "parallel spins", "energy_meV_per_magnetic_atom": 0}, {"order": "spins opposed in half of the Tc–Tc pairs at 5.66 Å and none at 6.50 Å", "energy_meV_per_magnetic_atom": 4.3}, {"order": "spins opposed in 3/4 of the Tc–Tc pairs at 5.66 Å and all at 6.50 Å", "energy_meV_per_magnetic_atom": 5.6}, {"order": "the ground state's order (spins opposed in half of the Tc–Tc pairs at 5.66 Å and all at 6.50 Å)", "energy_meV_per_magnetic_atom": 6.5}]}, "structure": {"cell": {"a": 5.667, "b": 9.784, "c": 5.681, "beta": 110.15}, "sites": [["Na", "2a", 0, 0, 0], ["Na", "4g", 0, 0.3317, 0], ["Cd", "4h", 0, 0.1682, 0.5], ["Tc", "2d", 0, 0.5, 0.5], ["O", "4i", 0.2834, 0, 0.7054], ["O", "8j", 0.2168, 0.3543, 0.7173]], "relaxed_in": "r²SCAN", "starting_structure": "a calculated one from the Alexandria database"}, "ground_state": {"method": "r²SCAN", "program": "dft", "energy_above_hull_meV_per_atom": 29}, "notes_on_the_results": {"notes": ["By their coarse meshes of k-points, the list's energies can be several meV off.", "Spins are opposed in half of the Tc–Tc pairs at 5.66 Å and in all at 6.50 Å. The spins form alternating (110) layers, 4.7 Å apart.", "This is the lowest state found from eight collinear starts. The list's distances and energies, per Tc, are from rougher runs with fewer k-points, on the structure to which parallel spins first relaxed. With the two compared states relaxed and with the full k-points, this state lies 2.7 meV per Tc below parallel spins. The list leaves out further states, from +10.9 up. In the list, the states at 0, +4.3 and +6.5 are metals.", "Parallel spins gain 16.1 meV per Tc by a distortion that changes the crystal's symmetry, to which an opposed order led, and the comparison allows for that.", "In its magnetic order, a distortion strains the crystal by up to 0.3% and shifts atoms by up to 0.04 Å, which is averaged out in the structure that is given. Before that averaging, Tc has 6 O (2 at 1.96, 2 at 1.97 and 2 at 2.04 Å).", "Without a U, the gap in r²SCAN of a compound with moments on an open d shell can be several times too narrow."]}}